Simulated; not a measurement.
{"formula": "Y2Pd3Cu2", "space_group": "C2/m", "property": "relaxed structure and formation energy", "method": {"name": "r²SCAN", "program": "dft", "known_error": "On alloys and other crystals with few anions or none in our tests, it missed measured formation enthalpies by 0.05 eV per atom and volumes by 1.5% on average. Its competing phases and elements may have used any of our builds. Put on one zero, their energies agreed within 0.13 meV per atom in nine of ten, but about one magnetic run in fifty ended in another state."}, "notes": ["A learned potential took the relaxation's first steps, and DFT finished it. No distortion of lower symmetry was looked for, except any that an order of spins or orbitals brings, so the crystal may be unstable against one.", "The hull is built from a list of measured and predicted phases of these elements, in the same method. Most of those were relaxed by a learned potential and then loosely by DFT, which in a few left the potential's cell as it was.", "In our tests the cohesive energies of 22 transition metals missed by 0.4 eV per atom on average, and a compound carries its elements' errors in proportion.", "The states at the Fermi level are averaged over about 0.1 eV.", "A label such as Pd1 counts that element's sites, in the structure's order.", "The formation energy is relative to hcp Y (ferromagnetic in r²SCAN, unlike the real metal; the moments lower that metal by about 40 meV per Y atom), fcc Pd (ferromagnetic in r²SCAN, unlike the real metal; the moments lower that metal by about 10 meV per Pd atom) and fcc Cu.", "Our list of phases has no other structure of this formula, so none was compared."], "structure": {"cell": {"a": 9.59, "b": 4.288, "c": 6.342, "beta": 106.13}, "sites": [["Y", "4i", 0.3639, 0, 0.2301], ["Pd", "2a", 0, 0, 0], ["Pd", "4i", 0.3382, 0, 0.7581], ["Cu", "4i", 0.1043, 0, 0.4273]], "relaxed_in": "r²SCAN", "before_relaxation": {"source": "a calculated one from the Alexandria database", "space_group": "C2/m", "cell": {"a": 9.667, "b": 4.34, "c": 6.395, "beta": 106.1}, "sites": [["Y", "4i", 0.3636, 0, 0.2293], ["Pd", "2a", 0, 0, 0], ["Pd", "4i", 0.3382, 0, 0.7597], ["Cu", "4i", 0.1056, 0, 0.4287]]}}, "values": {"formation_energy_eV_per_atom": -0.618, "energy_above_hull_meV_per_atom": 63, "cohesive_energy_eV_per_atom": 4.67, "band_gap_eV": 0.0, "states_at_fermi_level_per_eV_per_atom": 0.41, "unenhanced_sommerfeld_coefficient_mJ_per_K2_per_mol_of_atoms": 0.97, "density_g_per_cm3": 8.27, "volume_Å3_per_atom": 17.89, "magnetic_order": "none", "dimensions_of_bonding": 3, "is_polar": false, "nearest_neighbours_Å": {"Cu–Cu": 2.42, "Pd–Cu": 2.58, "Y–Pd": 2.84}, "neighbours": {"Y": "8 Pd at 2.84 to 3.42 Å, 5 Cu (2 at 3.01, 1 at 3.08 and 2 at 3.14 Å) and 3 Y (1 at 3.68 and 2 at 3.79 Å)", "Pd1": "2 Cu at 2.62 Å, 4 Pd at 2.83 Å and 6 Y (4 at 3.08 and 2 at 3.39 Å)", "Pd2": "3 Cu (2 at 2.58 and 1 at 2.61 Å), 2 Pd at 2.83 Å and 4 Y (1 at 2.84, 2 at 2.90 and 1 at 2.93 Å)", "Cu": "1 Cu at 2.42 Å, 4 Pd (2 at 2.58, 1 at 2.61 and 1 at 2.62 Å) and 5 Y (2 at 3.01, 1 at 3.08 and 2 at 3.14 Å)"}, "lowest_mixture_of_other_formulas": [{"formula": "Y3Pd5", "space_group": "Cmcm", "share_of_atoms": 0.571, "formation_energy_eV_per_atom": -0.93, "structure_is_from": "Alexandria"}, {"formula": "YPdCu4", "space_group": "F-43m", "share_of_atoms": 0.429, "formation_energy_eV_per_atom": -0.35, "structure_is_by_analogy": true}], "energy_above_that_mixture_meV_per_atom": 63}, "notes_on_the_results": {"notes": ["No lower state came from starting with parallel spins."]}, "run_times": {"relaxation_and_ground_state": ["The learned potential PET-MAD, first guess at the structure, which DFT may not use (7 atoms): 10 s on 4 vCPUs (AMD EPYC).", "r²SCAN single point, 4 runs (7 atoms): from 14 s (288 k-points, light settings) to 25 s (288 k-points, spin-polarised, light settings) on 4 vCPUs (AMD EPYC), summing to 79 s.", "r²SCAN single point (7 atoms, 784 k-points): 11 s on 16 vCPUs (AMD EPYC).", "r²SCAN relaxation (7 atoms, 288 k-points, 6 steps): 8 s on 16 vCPUs (AMD EPYC).", "r²SCAN single point with band energies (7 atoms, 405 k-points, bands at 546 k-points): 16 s on 16 vCPUs (AMD EPYC).", "Together these used 15 vCPU-minutes."]}}